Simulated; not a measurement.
{"material": "Cmcm VB(010) on P6₃/mmc Tc(10-10)", "family": "joints between two conductors", "design": {"substrate": "Tc", "film": "VB", "fit": 1}, "method": "One abrupt interface between two stoichiometric slabs in vacuum, at 0 K, with the film strained to the substrate. Indices are on the axes of each space group's standard setting. Each crystal was relaxed beforehand in r²SCAN+rVV10 in VASP. The learned potential PET-MAD ranked its faces and endings, and with D3 chose the arrangement, and but for magnetic metals and some other magnets set the film's thinning and inner displacements and each slab's far face, which DFT holds as they are. r²SCAN+rVV10 in our DFT code (PAW, 480 eV, dipole correction) relaxed up to 6 Å on each side of the interface, and the same atoms of each slab alone, for up to three pairs of endings. The values are those of the pair with the highest work of separation less the cost of its two cuts, which is the potential's less what the bare slabs gain in DFT.", "check_against_measurements": {"summary": "The works were compared with published values for 30 pairs. The 6 pairs of solid elements, whose values rest on estimated surface energies, were 0.27 J/m² off (root mean square), but the 24 of a metal on a carbide, nitride or boride, mostly measured as liquid drops and then raised by 28% (the median by which the solid metals' calculated surface energies exceed their liquids' measured surface tensions), were 1.3 J/m² too high on average, and their differences hardly beat predicting none (1.15 against 1.26 J/m²). The work functions of 41 faces, nearly all of elements, were 0.31 eV off, and 0.11 eV too low on average. Works between other compounds, and the distance, are unchecked. About a fifth of the library was added after this comparison: most of its magnets, ordered alloys and semimetals, every crystal of over 24 atoms, and those with Pr, Nd or a noble gas.", "properties": {"work of separation": {"bar": "missed, with an error in a change of 1.18 J/m², against a bar of 0.45 and 1.44 for predicting no change", "least_change_taken_as_resolved": "1.45 J/m²"}, "contact potential": {"bar": "missed, with an error in a change of 0.41 eV, against a bar of 0.30 and 0.82 for predicting no change", "least_change_taken_as_resolved": "0.45 eV"}}}, "warnings": ["Nothing tests how far the two crystals would react in time, or whether this interface could be grown. Other faces, endings or oxygen contents can give very different values."], "substrate": {"formula": "Tc", "space_group": "P6_3/mmc", "lattice_lengths_A": [2.733, 2.733, 4.377], "face": "(10-10)", "cells_in_the_ending": 1, "outer_planes_before_relaxing": "Tc, Tc at 0.8 Å, Tc at 2.4 Å", "bare_work_function_eV": 4.69}, "film": {"formula": "VB", "space_group": "Cmcm", "lattice_lengths_A": [3.031, 7.999, 2.955], "face": "(010)", "cells_in_the_ending": 1, "outer_planes_before_relaxing": "B, V at 0.7 Å, V at 2.3 Å, B at 3.0 Å", "on_the_relaxed_bare_face": "each element's outermost atom lies at a depth of 0.0 Å for B and 0.5 Å for V", "note": "The lattice lengths are the unstrained crystal's, and the bare levels the strained film's.", "bare_work_function_eV": 5.37}, "fit": "4 cells of VB(010) on 3 of Tc(10-10), with [101] along [0001], in 35.9 Å² and 78 atoms; the film is strained by +3.6% and −3.4% in the plane and +0.2% along its normal", "values": {"work_of_separation_J_per_m2": 5.7, "shortest_distance_across_A": 2.05, "contact_potential_eV": 0.68}, "standard_errors": {"work_of_separation_J_per_m2": 0.2, "contact_potential_eV": 0.7, "shortest_distance_across_A": 0.11}, "definitions": {"work_of_separation_J_per_m2": "The energy to part the interface into two relaxed slabs, with the film still strained.", "shortest_distance_across_A": "The shortest distance between an atom of the substrate and one of the film.", "contact_potential_eV": "The film's work function less the substrate's, on the bare faces that join.", "standard_errors": "Rough allowances for tied endings, a field in a slab, charge in r²SCAN's bands or a semimetal's gap on the k-mesh. They aren't statistical, and leave out the method's own error."}, "search": ["the learned potential PET-MAD, with D3's dispersion, relaxed 32 placings of 2 pairs of endings, and has a work of separation of 6.25 J/m² for this one", "Tc ends, before relaxing and in one cell of its face, in Tc, Tc at 0.8 Å, Tc at 2.4 Å", "VB ends, before relaxing and in one cell of its face, in B, V at 0.7 Å, V at 2.3 Å, B at 3.0 Å"], "other_endings": ["in the same DFT with VB ending in V, B at 0.7 Å, B at 1.7 Å, V at 2.4 Å, which ranks 0.09 J/m² behind: contact potential −0.71 eV and work of separation 5.30 J/m², with a bare work function of 3.98 eV for VB and V–Tc nearest across (its joined cell's furthest atom, of Tc, moved 0.44 Å)", "another pair of endings ties with the first, in this ranking or in the potential's alone, so its values could have come first"], "bonding": "shortest distance across 2.05 Å (B–Tc, the film's atom first); contacts within 1.17 times their covalent radii and 0.7 Å of both atoms' shortest: B–Tc 27.9 per nm² at 2.05–2.43 Å, V–Tc 22.3 per nm² at 2.44–3.00 Å", "structure": {"cell_A": [[0.0, 4.376, 0.0], [-8.2, 0.0, 0.0], [0.0, 0.0, 35.84]], "symbols": "Tc Tc Tc Tc Tc Tc Tc Tc Tc Tc Tc Tc Tc Tc Tc Tc Tc Tc Tc Tc Tc Tc Tc Tc Tc Tc Tc Tc Tc Tc B V V B B V V B B V V B B V V B B V V B B V V B B V V B B V V B B V V B B V V B B V V B B V V B", "substrate_atoms": 30, "positions_from_the_learned_potential_A": [[-2.74, 3.28, 6.83], [-4.1, 1.09, 7.5], [-4.1, 3.28, 9.05], [-5.47, 1.09, 9.85], [-2.73, 3.28, 11.46], [-4.1, 1.09, 12.2], [-4.1, 3.29, 13.86], [-5.48, 1.1, 14.47], [-2.73, 3.29, 16.16], [-4.1, 1.11, 16.72], [-0.0, 3.28, 6.83], [-1.36, 1.09, 7.5], [-1.37, 3.28, 9.05], [-2.73, 1.09, 9.85], [-0.0, 3.28, 11.46], [-1.35, 1.09, 12.22], [-1.33, 3.29, 13.86], [-2.72, 1.1, 14.47], [-0.0, 3.29, 16.54], [-1.49, 1.07, 16.8], [-5.47, 3.28, 6.83], [-6.83, 1.09, 7.5], [-6.83, 3.28, 9.05], [-0.0, 1.09, 9.85], [-5.47, 3.28, 11.46], [-6.85, 1.1, 12.22], [-6.87, 3.29, 13.86], [-0.0, 1.1, 14.61], [-5.47, 3.3, 16.16], [-6.71, 1.14, 16.79], [-1.04, 0.01, 29.01], [-7.19, 0.02, 28.66], [-1.04, 0.01, 26.9], [-7.19, 0.01, 26.27], [-0.01, 1.11, 25.25], [-6.16, 1.11, 24.56], [-0.01, 1.11, 22.94], [-0.01, 3.3, 22.26], [-1.04, 0.02, 21.28], [-7.19, 0.01, 20.59], [-1.02, 0.02, 19.0], [-7.2, 4.27, 18.38], [-5.14, 0.01, 29.01], [-3.09, 0.02, 28.66], [-5.14, 0.01, 26.9], [-3.09, 0.01, 26.27], [-4.11, 1.11, 25.25], [-2.06, 1.11, 24.56], [-4.11, 1.11, 22.93], [-4.11, 3.3, 22.24], [-5.13, 0.02, 21.24], [-3.09, 0.02, 20.55], [-5.13, 0.02, 18.88], [-3.02, 0.0, 18.24], [-3.09, 2.2, 29.01], [-1.04, 2.2, 28.66], [-3.09, 2.2, 26.9], [-1.04, 2.2, 26.27], [-2.06, 3.3, 25.25], [-0.01, 3.3, 24.56], [-2.07, 3.3, 22.94], [-2.07, 1.11, 22.26], [-3.09, 2.2, 21.24], [-1.04, 2.2, 20.6], [-3.09, 2.2, 18.88], [-1.02, 2.33, 18.38], [-7.18, 2.2, 29.01], [-5.14, 2.2, 28.66], [-7.19, 2.2, 26.9], [-5.14, 2.2, 26.27], [-6.16, 3.3, 25.25], [-4.11, 3.3, 24.56], [-6.16, 3.3, 22.94], [-6.16, 1.11, 22.25], [-7.18, 2.2, 21.27], [-5.14, 2.2, 20.54], [-7.2, 2.2, 18.99], [-5.2, 2.21, 18.24]], "relaxed_positions_A": [[-2.74, 3.28, 6.83], [-4.1, 1.09, 7.5], [-4.1, 3.28, 9.05], [-5.47, 1.09, 9.85], [-2.73, 3.28, 11.46], [-4.1, 1.09, 12.21], [-4.1, 3.28, 13.87], [-5.48, 1.1, 14.45], [-2.74, 3.29, 16.16], [-4.1, 1.1, 16.74], [-0.0, 3.28, 6.83], [-1.36, 1.09, 7.5], [-1.37, 3.28, 9.05], [-2.73, 1.09, 9.85], [0.0, 3.28, 11.46], [-1.36, 1.09, 12.21], [-1.34, 3.28, 13.91], [-2.72, 1.09, 14.46], [-0.0, 3.29, 16.4], [-1.46, 1.08, 16.83], [-5.47, 3.28, 6.83], [-6.83, 1.09, 7.5], [-6.83, 3.28, 9.05], [-0.0, 1.09, 9.85], [-5.47, 3.28, 11.46], [-6.84, 1.1, 12.21], [-6.86, 3.29, 13.91], [-0.0, 1.1, 14.58], [-5.46, 3.29, 16.15], [-6.74, 1.12, 16.82], [-1.04, 0.0, 29.03], [-7.19, 0.01, 28.68], [-1.04, 0.0, 26.93], [-7.19, 0.01, 26.29], [-0.01, 1.1, 25.27], [-6.16, 1.1, 24.59], [-0.01, 1.1, 22.97], [-0.01, 3.29, 22.28], [-1.04, 0.01, 21.28], [-7.19, 0.01, 20.61], [-1.03, 0.02, 18.99], [-7.19, 4.24, 18.38], [-5.14, 0.0, 29.03], [-3.09, 0.01, 28.68], [-5.14, 0.0, 26.93], [-3.09, 0.01, 26.29], [-4.11, 1.1, 25.27], [-2.06, 1.1, 24.59], [-4.11, 1.1, 22.96], [-4.11, 3.29, 22.26], [-5.14, 0.01, 21.25], [-3.08, 0.01, 20.57], [-5.13, -0.01, 18.89], [-3.03, 0.0, 18.25], [-3.09, 2.19, 29.03], [-1.04, 2.2, 28.68], [-3.09, 2.19, 26.93], [-1.04, 2.19, 26.29], [-2.06, 3.29, 25.27], [-0.01, 3.29, 24.59], [-2.07, 3.29, 22.96], [-2.07, 1.1, 22.28], [-3.09, 2.19, 21.25], [-1.04, 2.19, 20.61], [-3.1, 2.21, 18.89], [-1.04, 2.35, 18.39], [-7.19, 2.19, 29.03], [-5.14, 2.2, 28.68], [-7.19, 2.19, 26.93], [-5.14, 2.19, 26.29], [-6.16, 3.29, 25.27], [-4.11, 3.29, 24.59], [-6.16, 3.29, 22.96], [-6.16, 1.1, 22.27], [-7.19, 2.19, 21.28], [-5.14, 2.19, 20.57], [-7.2, 2.18, 18.98], [-5.2, 2.2, 18.25]], "largest_force_eV_per_A": 0.047}, "run_times": ["structure search with the learned potential PET-MAD and D3 (78 atoms): 149 s on 16 vCPUs (AMD EPYC).", "r²SCAN+rVV10 relaxation of a slab in our DFT code, 6 runs (30 to 78 atoms): 39 to 567 s each on 16 vCPUs (Intel Xeon).", "r²SCAN+rVV10 single point of a slab in our DFT code, 5 runs (30 to 78 atoms): 19 to 228 s each on 16 vCPUs (Intel Xeon)."]}